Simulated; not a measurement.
{"formula": "RbKPdCl4", "space_group": "Pmmm", "property": "refractive index and optical absorption", "method": {"name": "r²SCAN+rVV10 by independent particles, moved to HSE06's gap, without excitons, local fields, phonons or spin–orbit coupling", "program": "dft", "known_error": "In our tests on 54 crystals with direct gaps over 1.2 eV, it missed the refractive index measured below the gap by 3% on average, while Abbe numbers were about a quarter too high, and absorption near the edge was often only half the measured."}, "notes": ["If this gap lies between the filled and the empty d levels of Pd, excitations within that shell can absorb light far below it.", "The onsets share the error of HSE06's gap. We have no test on such crystals, and in our tests on nine compounds of Pd, Pt or Ir without moments, none an oxide, fluoride or chloride, HSE06 missed the measured gap by 0.3 eV on average, either way.", "Coordinates of k are in the reciprocal axes of the conventional cell.", "The remaining notes are on the crystal's structure and ground state.", "In our tests on compounds of Rh, Ir, Pd, Pt or Au with oxygen or a halogen, the gap in r²SCAN+rVV10 was typically 30 to 50% narrower than HSE06's, which may itself be too wide."], "caution": "Some of these results are doubtful; see the notes after them.", "values": {"refractive_index_at_long_wavelengths": 1.71, "electronic_permittivity": 2.94, "refractive_index_at_589_nm": 1.75, "refractive_index_at_589_nm_by_polarisation": {"along a": 1.6, "along b": 1.83, "along c": 1.81}, "birefringence_at_long_wavelengths": 0.194, "birefringence_at_589_nm": 0.224, "abbe_number": 26, "onset_of_direct_absorption_at_1_per_μm_eV": 4.53, "onset_above_band_gap_eV": 1.37, "onset_of_direct_absorption_at_10_per_μm_eV": 4.85, "direct_absorption_at_589_nm_per_μm": 0, "efficiency_of_an_ideal_solar_cell_0.5_μm_thick_by_direct_absorption_percent": 0.2}, "structure": {"cell": {"a": 4.117, "b": 6.984, "c": 7.229}, "sites": [["Rb", "1a", 0, 0, 0], ["K", "1g", 0, 0.5, 0.5], ["Pd", "1d", 0.5, 0, 0.5], ["Cl", "4v", 0.5, 0.2363, 0.275]], "relaxed_in": "r²SCAN+rVV10", "starting_structure": "a calculated one from the Open Quantum Materials Database"}, "ground_state": {"method": "r²SCAN+rVV10", "program": "dft", "energy_above_hull_meV_per_atom": 1, "magnetic_order": "none"}, "notes_on_the_results": {"notes": ["Every transition is moved up by 1.37 eV, which makes the least direct gap 3.16 eV, as in HSE06. That is also its band gap.", "The transition across r²SCAN+rVV10's least direct gap, at the zone-boundary point k = (0, 0.5, 0.5), is forbidden or nearly so: its Kane energy 2|p|²/m is under 0.01 eV. The first transition at that point whose mean Kane energy is 1 eV or more lies 2.58 eV higher.", "Direct absorption that is under 1 per μm, but can still matter in a thick piece, begins at the least direct gap of 3.16 eV.", "Some polarisation reaches 1 per μm at 4.50 eV, and at 6.26 eV all of them do, a spread of 1.76 eV. By axis, it is first reached at 6.26 eV along a, 4.50 eV along b and 4.54 eV along c.", "Up to 10 eV, the mean ε₂, smoothed by 0.1 eV, has peaks of 3.0 at 5.1 eV and 3.4 at 6.1 eV.", "Sunlight (AM1.5G) offers 1.2 mA/cm² above the band gap of 3.16 eV, of which a film 500 nm thick on a mirror, with no reflection at its front, absorbs 0.1. With only the radiative loss of a perfect absorber with that gap, a film's efficiency would be 0.2%.", "Spin–orbit coupling, which is left out, narrows the band gap by 0.05 eV, and may move the onsets by as much."]}, "run_times": {"this_property": ["HSE06 single point with band energies (7 atoms, 54 k-points, bands at 6 k-points): 15 s on 16 vCPUs (Intel Xeon).", "r²SCAN+rVV10 single point with independent-particle optics (7 atoms, 90 k-points, 45-point k-mesh for the optics, 75 bands, k·p interpolation between the k-points): 70 s on 4 vCPUs (Intel Xeon).", "r²SCAN+rVV10 single point with independent-particle optics (7 atoms, 90 k-points, 1 k-point for the optics, 19 empty bands): 33 s on 4 vCPUs (Intel Xeon).", "Together these used 11 vCPU-minutes."]}}